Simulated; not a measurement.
{"formula": "Sr3PtGa2", "space_group": "Pnma", "property": "relaxed structure and formation energy", "method": {"name": "r²SCAN", "program": "dft", "known_error": "On alloys and other crystals with few anions or none in our tests, it missed measured formation enthalpies by 0.05 eV per atom and volumes by 1.5% on average. Its competing phases and elements may have used any of our builds. Put on one zero, their energies agreed within 0.13 meV per atom in nine of ten, but about one magnetic run in fifty ended in another state."}, "notes": ["A learned potential took the relaxation's first steps, and DFT finished it. No distortion of lower symmetry was looked for, except any that an order of spins or orbitals brings, so the crystal may be unstable against one.", "The values with spin–orbit coupling rest on a further run, with no atom moved. All the others leave it out.", "The hull is built from a list of measured and predicted phases of these elements, in the same method. Most of those were relaxed by a learned potential and then loosely by DFT, which in a few left the potential's cell as it was.", "In our tests the cohesive energies of 22 transition metals missed by 0.4 eV per atom on average, and a compound carries its elements' errors in proportion.", "The states at the Fermi level are averaged over about 0.1 eV.", "A label such as Sr1 counts that element's sites, in the structure's order.", "The formation energy is relative to fcc Sr (ferromagnetic in r²SCAN, unlike the real metal; the moments lower that metal by about 8 meV per Sr atom), fcc Pt and α-Ga.", "Our list of phases has no other structure of this formula, so none was compared."], "structure": {"cell": {"a": 12.669, "b": 4.457, "c": 13.004}, "sites": [["Sr", "4c", 0.0653, 0.25, 0.1203], ["Sr", "4c", 0.2056, 0.25, 0.8001], ["Sr", "4c", 0.3887, 0.25, 0.0525], ["Pt", "4c", 0.1227, 0.25, 0.3644], ["Ga", "4c", 0.2877, 0.25, 0.4848], ["Ga", "4c", 0.4586, 0.25, 0.8097]], "relaxed_in": "r²SCAN", "before_relaxation": {"source": "a calculated one from the Alexandria database", "space_group": "Pnma", "cell": {"a": 12.694, "b": 4.518, "c": 12.967}, "sites": [["Sr", "4c", 0.0628, 0.25, 0.1208], ["Sr", "4c", 0.2075, 0.25, 0.7995], ["Sr", "4c", 0.3878, 0.25, 0.0534], ["Pt", "4c", 0.1231, 0.25, 0.3652], ["Ga", "4c", 0.29, 0.25, 0.4865], ["Ga", "4c", 0.461, 0.25, 0.8102]]}}, "values": {"formation_energy_eV_per_atom": -0.617, "energy_above_hull_meV_per_atom": 48, "cohesive_energy_eV_per_atom": 3.41, "band_gap_eV": 0.0, "states_at_fermi_level_per_eV_per_atom": 0.79, "unenhanced_sommerfeld_coefficient_mJ_per_K2_per_mol_of_atoms": 1.85, "density_g_per_cm3": 5.4, "volume_Å3_per_atom": 30.6, "magnetic_order": "none", "formation_energy_with_spin_orbit_eV_per_atom": -0.608, "band_gap_with_spin_orbit_eV": 0.0, "states_at_fermi_level_with_spin_orbit_per_eV_per_atom": 0.79, "dimensions_of_bonding": 3, "is_polar": false, "nearest_neighbours_Å": {"Pt–Ga": 2.56, "Sr–Pt": 3.15, "Sr–Ga": 3.21}, "neighbours": {"Sr1": "1 Pt at 3.26 Å, 5 Ga (2 at 3.34, 2 at 3.40 and 1 at 3.77 Å) and 9 Sr at 4.18 to 4.46 Å", "Sr2": "4 Ga (1 at 3.21, 2 at 3.28 and 1 at 3.44 Å), 2 Pt at 3.23 Å and 9 Sr at 4.02 to 4.46 Å [1 more Ga at 4.23 Å]", "Sr3": "3 Pt (1 at 3.15 and 2 at 3.31 Å), 5 Ga (3 at 3.28 and 2 at 3.45 Å) and 6 Sr at 3.84 to 4.19 Å", "Pt": "3 Ga (2 at 2.56 and 1 at 2.61 Å) and 6 Sr at 3.15 to 3.31 Å", "Ga1": "1 Pt at 2.61 Å and 7 Sr (4 at 3.28, 2 at 3.40 and 1 at 3.77 Å)", "Ga2": "2 Pt at 2.56 Å (121° apart) and 7 Sr at 3.21 to 3.45 Å"}, "lowest_mixture_of_other_formulas": [{"formula": "Sr3Pt2Ga2", "space_group": "Pbcm", "share_of_atoms": 0.478, "formation_energy_eV_per_atom": -0.828, "structure_is_by_analogy": true}, {"formula": "Sr8Ga7", "space_group": "P2_13", "share_of_atoms": 0.422, "formation_energy_eV_per_atom": -0.481, "structure_is_from": "the Materials Project"}, {"formula": "Sr7Pt3", "space_group": "Pnma", "share_of_atoms": 0.1, "formation_energy_eV_per_atom": -0.664, "structure_is_from": "the Materials Project"}], "energy_above_that_mixture_meV_per_atom": 48}, "notes_on_the_results": {"notes": ["The relaxed crystal is itself among the listed phases, one from Alexandria.", "No lower state came from starting with parallel or opposed spins."]}, "run_times": {"relaxation_and_ground_state": ["The learned potential PET-MAD, first guess at the structure, which DFT may not use (24 atoms): 20 s on 4 vCPUs (AMD EPYC).", "r²SCAN single point, 2 runs (24 atoms): 53 s (48 k-points, light settings) and 1.9 min (12 k-points, spin-polarised) on 4 vCPUs (Intel Xeon).", "r²SCAN single point, 10 runs: from 20 s (24 atoms, 60 k-points, light settings) to 1.7 min (24 atoms, 60 k-points, spin-polarised, light settings) on 16 vCPUs, summing to 9.2 min.", "r²SCAN relaxation (24 atoms, 48 k-points, 6 steps): 37 s on 16 vCPUs (Intel Xeon).", "r²SCAN single point with band energies (24 atoms, 81 k-points, bands at 81 k-points): 35 s on 16 vCPUs (AMD EPYC).", "r²SCAN single point with density of states (24 atoms, 32 k-points, 256-point k-mesh for the density of states): 99 s on 16 vCPUs (Intel Xeon).", "r²SCAN+SOC single point with density of states (24 atoms, 32 k-points, 256-point k-mesh for the density of states): 1.7 min on 16 vCPUs (Intel Xeon).", "Together these used 3.9 vCPU-hours."]}}